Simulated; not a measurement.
{"formula": "La8Sb3PTe4", "space_group": "R-3m", "property": "electric field gradients and quadrupole couplings", "method": {"name": "r²SCAN+rVV10", "program": "dft", "known_error": "In our tests on 74 crystals, 83 quadrupole couplings of various elements lay typically 10% from the measured ones, and within 25% four times in five, though small ones can be far off."}, "notes": ["The gradients are for atoms at rest. Vzz is the tensor's principal value of largest size. A coupling is the size of eQVzz/h, for the isotope's tabulated quadrupole moment Q (Stone, IAEA, INDC(NDS)-0833, 2021). A site's number counts its element's sites in the structure's order.", "Spin–orbit coupling is left out, which can move the gradients at and beside Sb and Te. In our tests it moved some heavy elements' by next to nothing, and Bi's in Bi₂Se₃ by over half."], "caution": "Some of these results are doubtful; see the notes after them.", "values": {"sites": {"La1": {"Vzz_1e21_V_per_m2": 0.24, "asymmetry": 0.0, "isotope": "139La", "quadrupole_coupling_size_MHz": 1.2, "highest_NQR_line_MHz": 0.257}, "La2": {"Vzz_1e21_V_per_m2": 1.04, "asymmetry": 0.19, "isotope": "139La", "quadrupole_coupling_size_MHz": 5.2, "highest_NQR_line_MHz": 1.11}, "Sb": {"Vzz_1e21_V_per_m2": 1.42, "asymmetry": 0.28, "Vzz_axis": "at 49° to its shortest bond (to La)", "isotope": "121Sb", "quadrupole_coupling_size_MHz": 18.6, "highest_NQR_line_MHz": 5.51}, "P": {"Vzz_1e21_V_per_m2": 0.41, "asymmetry": 0.0}, "Te1": {"Vzz_1e21_V_per_m2": -1.51, "asymmetry": 0.0}, "Te2": {"Vzz_1e21_V_per_m2": 1.52, "asymmetry": 0.1}}}, "structure": {"cell": {"a": 9.086, "c": 22.441}, "sites": [["La", "6c", 0, 0, 0.2474], ["La", "18h", 0.1596, 0.8404, 0.5772], ["Sb", "9d", 0.5, 0, 0.5], ["P", "3b", 0, 0, 0.5], ["Te", "3a", 0, 0, 0], ["Te", "9e", 0.5, 0, 0]], "relaxed_in": "r²SCAN+rVV10", "starting_structure": "a calculated one from the Alexandria database"}, "ground_state": {"method": "r²SCAN+rVV10", "program": "dft", "energy_above_hull_meV_per_atom": 16, "magnetic_order": "none"}, "notes_on_the_results": {"notes": ["By Löwdin's projections, Sb's p orbital along the axis of Vzz holds 1.30 electrons, and the two across it 1.29 each on average. These counts move charge from anions to cations, so they compare only between sites with like neighbours, and to about 0.03 electron. In our tests an imbalance of under 0.2 electron followed the gradient poorly.", "At La1, La2, P, Te1 and Te2, a coarser mesh of k-points may change the gradient by up to a quarter, or by 0.04 × 10²¹ V/m² where it is small."]}, "run_times": {"this_property": ["r²SCAN+rVV10 single point with electric field gradients, 2 runs (16 atoms): 19 s (6×6×6 k-mesh) and 22 s (7×7×7 k-mesh) on 16 vCPUs (AMD EPYC).", "r²SCAN+rVV10 single point (16 atoms, 432 k-points): 49 s on 16 vCPUs (AMD EPYC).", "Together these used 24 vCPU-minutes."]}}